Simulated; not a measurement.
{"material": "amorphous Al₀.₉Sn₀.₁O₁.₅₅ on 4H-SiC", "family": "amorphous insulators on GaN and silicon carbide", "design": {"channel": "4H-SiC", "host": "Al", "guest": "Sn", "share": 0.1, "nitrogen": 0}, "what": "one cell of amorphous Al₀.₉Sn₀.₁O₁.₅₅", "formula": "Al44Sn5O76", "method": "Quenched from the melt with the learned potential PET-MAD, which also gave the vibrations, and relaxed with its cell in r²SCAN (our DFT code). The gap with vibrations is from one snapshot, so its difference from the gap at rest is noisy. A gap is at Γ. It passes over one filled level for every 20 anions, and up to as many empty ones that are spread over fewer than ten atoms. Our DFT code is version 0.2.0, and VASP is version 6.6.1, in our patched build r10. PET-MAD gives forces in two ways, as the gradient of its energy and by a quicker direct prediction, which needn't agree with it. This cell was quenched with the gradient, and the glasses in the method's own check against measurements with the direct forces. The optical permittivity is from r²SCAN in VASP.", "check_against_measurements": {"summary": "Barriers for holes were compared with 18 photoemission values from three groups, mostly of simple oxides on GaN. A change of insulator within one group's values was 0.63 eV off, against 1.03 eV for predicting no change, but among the metal oxides alone it was hardly better than predicting no change. Barriers for electrons failed the same check (1.6 eV off, no better than no change), and oxynitrides, the interface's own dipole and the other properties are unchecked.", "properties": {"barrier for holes": {"bar": "missed, with an error in a change of 0.63 eV, where 0.5 was allowed and predicting no change gives 1.03", "least_change_taken_as_resolved": "0.65 eV"}}, "failed": {"barrier for electrons": "an error in a change of 1.63 eV, against a bar of 0.50 and 1.60 for predicting no change"}}, "known_limit": "Against 12 measured cases on GaN and SiC, ten of this method's conduction edges were within about 0.8 eV, as often high as low. MgO's was about 3 eV too low, and that of an oxide of Al and Ti 1.5 eV too high. So a change in the barrier for electrons between insulators was no better than predicting none.", "caveats": ["By our own rule, a cell is partly crystallised if its cations' strongest Bragg peak is over half a perfect crystal's. Glassy ones have 0.15 to 0.4 of it, and some lie between.", "The hybrid's gaps of these glasses can miss those of real films by about 2 eV either way. Silica's is 9.9 eV against a measured 8.9 (Afanas'ev and Stesmans, 2000), and MgO's barriers on GaN are 2.3 eV for holes and 0.1 for electrons, against a measured 1.2 and 2.8 (Supardan and colleagues, 2019)."], "quench_ps": 14.1, "partly_crystallised": false, "density_g_cm3": 3.527, "optical_permittivity_zz": 2.905, "gap_ev": {"r2scan": 3.33, "hse06": 4.439, "dielectric_dependent_pbe0": 6.159, "dielectric_dependent_pbe0_with_vibrations": 5.774}, "cations": {"Al": {"anions_around": 4.636, "median_bond_angstrom": 1.819}, "Sn": {"anions_around": 6.0, "median_bond_angstrom": 2.089}}, "largest_force_left_ev_angstrom": 0.023, "structure_from_learned_potential": {"lattice_angstrom": [[11.26, 0.0, 0.0], [0.0, 11.26, 0.0], [0.0, 0.0, 11.26]], "sites_fractional": [["O", 0.1889, 0.0356, 0.5884], ["O", 0.0458, 0.5614, 0.854], ["O", 0.2575, 0.2713, 0.9664], ["O", 0.9027, 0.1537, 0.3406], ["O", 0.9368, 0.9649, 0.9578], ["O", 0.7374, 0.8058, 0.9996], ["O", 0.5684, 0.2898, 0.6169], ["Al", 0.7995, 0.92, 0.441], ["O", 0.6135, 0.8273, 0.1923], ["O", 0.7023, 0.1941, 0.1901], ["O", 0.0078, 0.3693, 0.7524], ["O", 0.2586, 0.4803, 0.2053], ["O", 0.1847, 0.5806, 0.6593], ["O", 0.9726, 0.7324, 0.6028], ["Al", 0.1283, 0.3239, 0.8595], ["O", 0.8501, 0.7252, 0.8022], ["Al", 0.0918, 0.0541, 0.7149], ["Al", 0.2701, 0.1223, 0.8695], ["Sn", 0.4138, 0.3604, 0.8748], ["Al", 0.7453, 0.6813, 0.3201], ["O", 0.5704, 0.2559, 0.953], ["Al", 0.2384, 0.4383, 0.6157], ["Al", 0.2864, 0.1861, 0.1022], ["Al", 0.4871, 0.0685, 0.4585], ["Al", 0.2016, 0.5929, 0.8227], ["Sn", 0.4721, 0.7889, 0.3049], ["Al", 0.7293, 0.3535, 0.2157], ["O", 0.8331, 0.5811, 0.4058], ["O", 0.7609, 0.8075, 0.556], ["Al", 0.9936, 0.3506, 0.1242], ["Al", 0.8832, 0.5684, 0.1084], ["Al", 0.4267, 0.9542, 0.0547], ["O", 0.7864, 0.0789, 0.517], ["O", 0.7703, 0.3755, 0.8212], ["Al", 0.7081, 0.2435, 0.8762], ["Sn", 0.0916, 0.4717, 0.3583], ["Al", 0.2208, 0.8605, 0.9004], ["O", 0.1319, 0.1768, 0.809], ["O", 0.1564, 0.888, 0.0365], ["O", 0.9712, 0.4141, 0.4887], ["Al", 0.2173, 0.1723, 0.5133], ["O", 0.3886, 0.4177, 0.5793], ["Al", 0.9452, 0.1017, 0.4825], ["O", 0.2332, 0.4928, 0.4559], ["Sn", 0.4324, 0.4458, 0.1913], ["O", 0.064, 0.6469, 0.3891], ["Al", 0.8644, 0.8287, 0.6816], ["O", 0.8504, 0.4118, 0.1452], ["O", 0.3922, 0.1968, 0.7882], ["O", 0.7034, 0.9999, 0.3376], ["Al", 0.1268, 0.9477, 0.4667], ["Al", 0.1264, 0.7245, 0.6429], ["O", 0.6168, 0.7015, 0.7221], ["Al", 0.6763, 0.4057, 0.6879], ["Al", 0.0006, 0.3137, 0.6112], ["O", 0.3509, 0.6819, 0.3816], ["O", 0.4205, 0.474, 0.0079], ["O", 0.4134, 0.2559, 0.1622], ["O", 0.4848, 0.6433, 0.1571], ["Al", 0.6934, 0.181, 0.5882], ["O", 0.5886, 0.1902, 0.419], ["O", 0.184, 0.12, 0.1903], ["Al", 0.5177, 0.159, 0.709], ["Al", 0.641, 0.7085, 0.0879], ["O", 0.2309, 0.6223, 0.9862], ["O", 0.0205, 0.3596, 0.9707], ["O", 0.2171, 0.9858, 0.8103], ["O", 0.2496, 0.4181, 0.7954], ["Al", 0.8756, 0.855, 0.0504], ["Al", 0.6402, 0.6791, 0.5615], ["O", 0.9883, 0.1595, 0.6194], ["O", 0.9638, 0.9454, 0.4745], ["O", 0.5412, 0.4545, 0.7761], ["O", 0.3683, 0.6253, 0.809], ["O", 0.8498, 0.7952, 0.3469], ["Al", 0.5602, 0.2157, 0.1095], ["O", 0.972, 0.1902, 0.1249], ["O", 0.3697, 0.1855, 0.4742], ["Al", 0.6954, 0.7663, 0.8461], ["O", 0.1813, 0.8043, 0.5221], ["Al", 0.9452, 0.6636, 0.9046], ["O", 0.7902, 0.3151, 0.595], ["O", 0.7415, 0.9091, 0.7806], ["Al", 0.739, 0.1621, 0.3498], ["O", 0.5415, 0.0558, 0.6023], ["O", 0.3824, 0.8388, 0.9486], ["O", 0.0337, 0.5248, 0.1604], ["Al", 0.1759, 0.5901, 0.1282], ["O", 0.9575, 0.9608, 0.7267], ["Al", 0.4724, 0.3143, 0.4836], ["O", 0.8135, 0.1402, 0.9258], ["O", 0.7522, 0.3426, 0.3665], ["Al", 0.9304, 0.701, 0.4533], ["O", 0.6128, 0.7018, 0.3976], ["O", 0.6705, 0.1588, 0.7514], ["Al", 0.4944, 0.5994, 0.7238], ["O", 0.4837, 0.6235, 0.5696], ["O", 0.4655, 0.4356, 0.3711], ["O", 0.1631, 0.304, 0.5797], ["O", 0.5943, 0.3859, 0.1537], ["O", 0.8513, 0.546, 0.9568], ["O", 0.3697, 0.8824, 0.1804], ["O", 0.0703, 0.3264, 0.2642], ["O", 0.8223, 0.9747, 0.1406], ["Al", 0.8073, 0.4369, 0.4807], ["Al", 0.2098, 0.8727, 0.1766], ["O", 0.4585, 0.9349, 0.3966], ["Al", 0.1983, 0.7383, 0.3722], ["Al", 0.3896, 0.5453, 0.4656], ["O", 0.1582, 0.7561, 0.7972], ["Al", 0.0534, 0.1663, 0.2659], ["O", 0.9521, 0.7202, 0.0538], ["O", 0.7059, 0.5238, 0.5836], ["O", 0.7491, 0.6284, 0.1739], ["Al", 0.9216, 0.4363, 0.866], ["O", 0.5554, 0.0425, 0.1009], ["O", 0.169, 0.8944, 0.3264], ["Sn", 0.4096, 0.6584, 0.9814], ["Al", 0.8908, 0.087, 0.0523], ["Al", 0.8471, 0.0076, 0.8337], ["O", 0.1062, 0.1196, 0.4115], ["O", 0.1961, 0.7172, 0.2101], ["Al", 0.6718, 0.975, 0.1876], ["O", 0.3423, 0.0731, 0.0033], ["O", 0.5828, 0.6784, 0.9445]]}, "structure_after_r2scan": {"lattice_angstrom": [[10.959, -0.029, 0.003], [-0.029, 11.191, 0.021], [0.003, 0.021, 11.505]], "sites_fractional": [["O", 0.1873, 0.0343, 0.5905], ["O", 0.0417, 0.559, 0.8503], ["O", 0.2534, 0.2641, 0.9666], ["O", 0.9051, 0.1522, 0.3342], ["O", 0.9383, 0.965, 0.9543], ["O", 0.7415, 0.8053, 0.0011], ["O", 0.5786, 0.2904, 0.6082], ["Al", 0.7995, 0.9189, 0.4415], ["O", 0.6175, 0.8281, 0.1935], ["O", 0.7035, 0.1906, 0.1935], ["O", 0.0037, 0.3662, 0.754], ["O", 0.2561, 0.4961, 0.2106], ["O", 0.1868, 0.5792, 0.6604], ["O", 0.9676, 0.7293, 0.6011], ["Al", 0.1252, 0.3208, 0.8576], ["O", 0.8499, 0.7255, 0.8029], ["Al", 0.0887, 0.0525, 0.7144], ["Al", 0.2696, 0.1186, 0.8688], ["Sn", 0.4137, 0.3579, 0.8801], ["Al", 0.7448, 0.6808, 0.3205], ["O", 0.5662, 0.2579, 0.9584], ["Al", 0.2414, 0.4385, 0.6129], ["Al", 0.2826, 0.1754, 0.0989], ["Al", 0.4862, 0.0697, 0.4573], ["Al", 0.2004, 0.5903, 0.8218], ["Sn", 0.4717, 0.7948, 0.3042], ["Al", 0.7304, 0.3494, 0.2217], ["O", 0.8324, 0.5789, 0.4044], ["O", 0.7516, 0.8154, 0.5593], ["Al", 0.9993, 0.3489, 0.1211], ["Al", 0.8816, 0.5646, 0.1076], ["Al", 0.4313, 0.9516, 0.0529], ["O", 0.7845, 0.0917, 0.5065], ["O", 0.7665, 0.3772, 0.8214], ["Al", 0.7043, 0.2451, 0.8797], ["Sn", 0.1005, 0.4685, 0.3493], ["Al", 0.2178, 0.859, 0.9025], ["O", 0.1266, 0.1724, 0.8102], ["O", 0.1557, 0.8922, 0.0365], ["O", 0.9766, 0.4114, 0.4816], ["Al", 0.2138, 0.1747, 0.5208], ["O", 0.3958, 0.4186, 0.5755], ["Al", 0.9497, 0.1076, 0.4757], ["O", 0.2347, 0.4896, 0.4574], ["Sn", 0.4305, 0.4486, 0.1919], ["O", 0.0677, 0.6436, 0.3844], ["Al", 0.8579, 0.8279, 0.6824], ["O", 0.8511, 0.4062, 0.1458], ["O", 0.3929, 0.1962, 0.7871], ["O", 0.7027, 0.9964, 0.3379], ["Al", 0.1291, 0.9459, 0.4711], ["Al", 0.1264, 0.7232, 0.6434], ["O", 0.617, 0.6969, 0.7243], ["Al", 0.6772, 0.4095, 0.6879], ["Al", 0.9913, 0.3163, 0.613], ["O", 0.3507, 0.6822, 0.377], ["O", 0.4161, 0.4712, 0.0112], ["O", 0.4055, 0.254, 0.1617], ["O", 0.4854, 0.6429, 0.1544], ["Al", 0.7079, 0.1834, 0.6011], ["O", 0.5747, 0.1924, 0.4008], ["O", 0.1851, 0.0904, 0.187], ["Al", 0.5146, 0.1618, 0.6987], ["Al", 0.642, 0.709, 0.0895], ["O", 0.2251, 0.6244, 0.9865], ["O", 0.0189, 0.3596, 0.9695], ["O", 0.2187, 0.982, 0.8089], ["O", 0.2503, 0.4167, 0.8], ["Al", 0.8844, 0.8539, 0.0501], ["Al", 0.6367, 0.684, 0.563], ["O", 0.9868, 0.1591, 0.6149], ["O", 0.9627, 0.9498, 0.4776], ["O", 0.5376, 0.4509, 0.7734], ["O", 0.3677, 0.6242, 0.8128], ["O", 0.8521, 0.7937, 0.3539], ["Al", 0.5584, 0.215, 0.113], ["O", 0.9817, 0.1877, 0.1208], ["O", 0.3682, 0.1861, 0.4846], ["Al", 0.6922, 0.763, 0.8498], ["O", 0.1801, 0.8008, 0.5211], ["Al", 0.9441, 0.6629, 0.9053], ["O", 0.8049, 0.3206, 0.601], ["O", 0.7313, 0.908, 0.7855], ["Al", 0.7347, 0.1604, 0.3541], ["O", 0.5522, 0.0607, 0.5955], ["O", 0.3844, 0.8362, 0.9514], ["O", 0.033, 0.5246, 0.1623], ["Al", 0.1705, 0.6062, 0.1292], ["O", 0.9507, 0.961, 0.727], ["Al", 0.477, 0.3138, 0.4767], ["O", 0.8099, 0.1397, 0.9288], ["O", 0.7513, 0.3398, 0.3705], ["Al", 0.9349, 0.6954, 0.4525], ["O", 0.6108, 0.7035, 0.3987], ["O", 0.669, 0.1624, 0.7545], ["Al", 0.49, 0.5971, 0.7214], ["O", 0.4774, 0.6305, 0.5712], ["O", 0.4667, 0.4385, 0.3682], ["O", 0.1623, 0.3044, 0.5889], ["O", 0.5939, 0.3829, 0.1572], ["O", 0.8475, 0.545, 0.9594], ["O", 0.3721, 0.8919, 0.1815], ["O", 0.0864, 0.3206, 0.2544], ["O", 0.8328, 0.973, 0.1417], ["Al", 0.8094, 0.4377, 0.4794], ["Al", 0.2056, 0.8995, 0.1795], ["O", 0.4504, 0.9334, 0.4035], ["Al", 0.1978, 0.7432, 0.3664], ["Al", 0.3918, 0.5478, 0.4634], ["O", 0.1548, 0.755, 0.7965], ["Al", 0.057, 0.1604, 0.2636], ["O", 0.9593, 0.7166, 0.0514], ["O", 0.7058, 0.5248, 0.5818], ["O", 0.751, 0.6287, 0.1769], ["Al", 0.9193, 0.4372, 0.8661], ["O", 0.5608, 0.0421, 0.0988], ["O", 0.1683, 0.9005, 0.3316], ["Sn", 0.4087, 0.6553, 0.9823], ["Al", 0.8955, 0.0864, 0.0489], ["Al", 0.8415, 0.0052, 0.837], ["O", 0.1114, 0.1255, 0.411], ["O", 0.1922, 0.7339, 0.2076], ["Al", 0.6785, 0.978, 0.1887], ["O", 0.3456, 0.0698, 0.9992], ["O", 0.5858, 0.6744, 0.9475]]}, "run_times": ["r²SCAN and HSE06 on the channel's crystal in our DFT code (8 atoms): 8 s on 16 vCPUs (Intel Xeon).", "melt and quench of the insulator on the channel with PET-MAD, 10 runs (292 atoms): 1,385 to 2,320 s each on 16 vCPUs (AMD EPYC).", "r²SCAN relaxation of the stack in our DFT code, 10 runs (388 atoms): 195 to 873 s each on 16 vCPUs (AMD EPYC, Intel Xeon).", "melt, quench and vibrations of the glass with PET-MAD, on its energy's gradient, 6 runs (125 atoms): 2,498 to 5,514 s each on 4 vCPUs (AMD EPYC, Intel Xeon).", "r²SCAN relaxation of the glass in our DFT code, 6 runs (125 atoms): 71 to 887 s each on 16 vCPUs (AMD EPYC, Intel Xeon).", "levels of the glass in our DFT code, once with HSE06 and twice with dielectric-dependent PBE0, 6 runs (125 atoms): 195 to 324 s each on 16 vCPUs (AMD EPYC)."]}